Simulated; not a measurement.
{"formula": "Cr(N2H5)2(SO4)2", "space_group": "P-1", "property": "band gap and magnetic moments under pressure", "method": {"name": "r²SCAN+rVV10, from cells of slightly less and more volume with the shape and atoms relaxed, at 0 K", "program": "dft", "known_error": "In our tests of r²SCAN on nine mostly stiff crystals without moments, the gap's dE/d ln V was on average 1.0 eV from the measured one and its dE/dP 7 meV per GPa, though a soft crystal's error per GPa can be many times that, and those tests say nothing of a magnet's slopes."}, "notes": ["Its molecules, chains or layers are only weakly bound to one another, so the modulus, and any slope per GPa, is rough.", "The remaining notes are on the crystal's structure and ground state.", "Without a U, the gap in r²SCAN+rVV10 of a compound with moments on an open d shell can be several times too narrow.", "r²SCAN+rVV10 can choose the wrong magnetic order, or give one to a crystal that really has none."], "caution": "Some of these results are doubtful; see the notes after them.", "structure": {"cell": {"a": 5.473, "b": 5.623, "c": 7.176, "alpha": 92.65, "beta": 103.06, "gamma": 97.25}, "sites": [["Cr", "1a", 0, 0, 0], ["N", "2i", 0.0738, 0.8249, 0.2579], ["N", "2i", 0.2769, 0.6803, 0.279], ["H", "2i", 0.083, 0.2872, 0.7256], ["H", "2i", 0.1238, 0.9413, 0.3784], ["H", "2i", 0.2456, 0.5574, 0.1632], ["H", "2i", 0.2929, 0.5936, 0.4053], ["H", "2i", 0.4442, 0.7954, 0.2866], ["S", "2i", 0.3412, 0.7417, 0.7731], ["O", "2i", 0.1307, 0.7241, 0.8782], ["O", "2i", 0.2938, 0.5212, 0.6413], ["O", "2i", 0.3283, 0.9553, 0.6603], ["O", "2i", 0.4131, 0.2443, 0.0887]], "relaxed_in": "r²SCAN+rVV10", "starting_structure": "a measured one from the Crystallography Open Database"}, "values": {"gap_slope_with_pressure_meV_per_GPa": 6.3, "gap_slope_with_log_volume_eV": -0.28, "least_direct_gap_slope_with_log_volume_eV": -0.38, "log_moment_slope_with_log_volume": 0.02, "hydrostatic_bulk_modulus_GPa": 43.8}, "ground_state": {"method": "r²SCAN+rVV10", "program": "dft", "energy_above_hull_meV_per_atom": 143, "band_gap_eV": 1.89, "magnetic_order": "antiferromagnetic"}, "notes_on_the_results": {"notes": ["With 2% less and more volume (steps of 0.02 in ln V), and the shape and atoms relaxed, in the same magnetic order, the pressure changes by +0.92 and −0.83 GPa, which is a bulk modulus of 43.8 GPa. Each 1% of volume changes a by 0.20%, b by 0.42% and c by 0.33%, and the angles too.", "The r²SCAN+rVV10 gap changes by +6 meV when squeezed and by −5 meV when stretched, so dE/d ln V is −0.28 eV and dE/dP is 6.3 meV per GPa.", "The least direct gap changes by +8 meV when squeezed and by −7 meV when stretched, so its dE/d ln V is −0.38 eV and its dE/dP is 8.7 meV per GPa.", "The integral of the spin density's size, which is 0.17 μB per atom, changes by −0.05% when squeezed and by +0.04% when stretched, so d ln m/d ln V is 0.02.", "A slope of under 1 eV in the volume is within the method's error, so even its sign is unsure."]}, "run_times": {"this_property": ["r²SCAN+rVV10 relaxation in a fixed cell, 11 runs (50 atoms, 112 k-points, spin-polarised): from 42 s (2 steps) to 2.2 min (7 steps) on 16 vCPUs (AMD EPYC), summing to 15 min.", "r²SCAN+rVV10 single point with band energies, 3 runs (50 atoms, 112 k-points, bands at 48 k-points, spin-polarised): 38 to 44 s each on 16 vCPUs (AMD EPYC), summing to 2.0 min.", "Together these used 4.7 vCPU-hours."]}}